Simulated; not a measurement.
{"formula": "FrBS2", "space_group": "R-3c", "property": "electric field gradients and quadrupole couplings", "method": {"name": "r²SCAN+rVV10", "program": "dft", "known_error": "In our tests on 74 crystals, 83 quadrupole couplings of various elements lay typically 10% from the measured ones, and within 25% four times in five, though small ones can be far off."}, "notes": ["The gradients are for atoms at rest. Vzz is the tensor's principal value of largest size. A coupling is the size of eQVzz/h, for the isotope's tabulated quadrupole moment Q (Stone, IAEA, INDC(NDS)-0833, 2021). A site's number counts its element's sites in the structure's order.", "We haven't compared a gradient at Fr with measurement, so the known error doesn't cover it.", "The values leave out spin–orbit coupling.", "The remaining notes are on the crystal's structure and ground state.", "Nearly all the compounds of Fr from which the hull is built are copies of like elements' compounds, so a missing competing phase is likelier than usual.", "The gap in r²SCAN+rVV10 is typically 20 to 30% too narrow, by our tests."], "caution": "Some of these results are doubtful; see the notes after them.", "values": {"sites": {"Fr": {"Vzz_1e21_V_per_m2": 4.61, "asymmetry": 0.97}, "B": {"Vzz_1e21_V_per_m2": 2.35, "asymmetry": 0.39, "Vzz_axis": "along c", "isotope": "11B", "quadrupole_coupling_size_MHz": 2.31, "highest_NQR_line_MHz": 1.18}, "S1": {"Vzz_1e21_V_per_m2": -9.75, "asymmetry": 0.83, "isotope": "33S", "quadrupole_coupling_size_MHz": 16.4, "highest_NQR_line_MHz": 9.07}, "S2": {"Vzz_1e21_V_per_m2": 9.84, "asymmetry": 0.26, "isotope": "33S", "quadrupole_coupling_size_MHz": 16.5, "highest_NQR_line_MHz": 8.35}}}, "structure": {"cell": {"a": 16.609, "c": 9.397}, "sites": [["Fr", "18e", 0.442, 0, 0.25], ["B", "18e", 0.1084, 0, 0.25], ["S", "18e", 0.2152, 0, 0.25], ["S", "18e", 0.8878, 0, 0.25]], "relaxed_in": "r²SCAN+rVV10", "starting_structure": "a guess, made by putting other elements into another crystal's structure, with its cell estimated from like compounds, by learned potentials and a fit to DFT's volumes"}, "ground_state": {"method": "r²SCAN+rVV10", "program": "dft", "energy_above_hull_meV_per_atom": 0, "magnetic_order": "none"}, "notes_on_the_results": {"notes": ["By Löwdin's projections, B's p orbital along the axis of Vzz holds 0.64 electrons, and the two across it 0.83 each on average. These counts move charge from anions to cations, so they compare only between sites with like neighbours, and to about 0.03 electron. In our tests an imbalance of under 0.2 electron followed the gradient poorly.", "Where the asymmetry is near 1, Vzz's sign and axis say little."]}, "run_times": {"this_property": ["r²SCAN+rVV10 single point with electric field gradients (24 atoms, 4×4×4 k-mesh): 31 s on 16 vCPUs (Intel Xeon).", "r²SCAN+rVV10 single point (24 atoms, 4×4×4 k-mesh): 24 s on 16 vCPUs (Intel Xeon).", "Together these used 15 vCPU-minutes."]}}